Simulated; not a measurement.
{"material": "amorphous Nb₁O₁.₅₂N₀.₆₅ on 4H-SiC", "family": "amorphous insulators on GaN and silicon carbide", "design": {"channel": "4H-SiC", "host": "Nb", "guest": null, "share": 0.1, "nitrogen": 0.3}, "what": "one periodic stack of amorphous Nb₁O₁.₅₂N₀.₆₅ and 4H-SiC(0001), with two interfaces", "formula": "Nb31C120H24N23O55Si120", "method": "Quenched from the melt with the learned potential PET-MAD, and partly relaxed in r²SCAN with the channel's inner planes held. The barriers use this stack's line-up, HSE06 edges for the channel, and dielectric-dependent PBE0 edges for the vibrating glass. The channel is two mirrored halves, whose backs are capped with hydrogen and face each other across a gap.", "check_against_measurements": {"summary": "Barriers for holes were compared with 18 photoemission values from three groups, mostly of simple oxides on GaN. A change of insulator within one group's values was 0.63 eV off, against 1.03 eV for predicting no change, but among the metal oxides alone it was hardly better than predicting no change. Barriers for electrons failed the same check (1.6 eV off, no better than no change), and oxynitrides, the interface's own dipole and the other properties are unchecked.", "properties": {"barrier for holes": {"bar": "missed, with an error in a change of 0.63 eV, where 0.5 was allowed and predicting no change gives 1.03", "least_change_taken_as_resolved": "0.65 eV"}}, "failed": {"barrier for electrons": "an error in a change of 1.63 eV, against a bar of 0.50 and 1.60 for predicting no change"}}, "known_limit": "Against 12 measured cases on GaN and SiC, ten of this method's conduction edges were within about 0.8 eV, as often high as low. MgO's was about 3 eV too low, and that of an oxide of Al and Ti 1.5 eV too high. So a change in the barrier for electrons between insulators was no better than predicting none.", "caveats": ["By our own rule, a cell is partly crystallised if its cations' strongest Bragg peak is over half a perfect crystal's. Glassy ones have 0.15 to 0.4 of it, and some lie between.", "The hybrid's gaps of these glasses can miss those of real films by about 2 eV either way. Silica's is 9.9 eV against a measured 8.9 (Afanas'ev and Stesmans, 2000), and MgO's barriers on GaN are 2.3 eV for holes and 0.1 for electrons, against a measured 1.2 and 2.8 (Supardan and colleagues, 2019)."], "quench_ps": 14.1, "partly_crystallised": false, "strongest_bragg_peak_of_the_cations": 0.381, "barriers_ev": {"electrons": -0.486, "holes": 0.953}, "r2scan_gap_at_one_k_point_ev": 1.646, "largest_force_left_ev_angstrom": 0.108, "structure_from_learned_potential": {"lattice_angstrom": [[9.228, 5.328, 0.0], [-9.228, 5.328, 0.0], [0.0, 0.0, 45.986]], "sites_fractional": [["Si", 0.0005, 0.5021, 0.5964], ["Si", 0.1641, 0.8342, 0.5946], ["Si", 0.0054, 0.0046, 0.5963], ["Si", 0.1632, 0.3333, 0.5967], ["Si", 0.3328, 0.6724, 0.5967], ["Si", 0.3332, 0.1724, 0.5961], ["Si", 0.5025, 0.5023, 0.5958], ["Si", 0.6656, 0.8328, 0.5957], ["Si", 0.5014, 0.0028, 0.5965], ["Si", 0.6637, 0.3317, 0.5961], ["Si", 0.8337, 0.6711, 0.5957], ["Si", 0.8305, 0.1661, 0.596], ["C", 0.1658, 0.6678, 0.5819], ["C", 0.3334, 0.0031, 0.5835], ["C", 0.168, 0.1707, 0.5818], ["C", 0.3332, 0.5029, 0.5841], ["C", 0.5, 0.8357, 0.5826], ["C", 0.5001, 0.3353, 0.5819], ["C", 0.6667, 0.6677, 0.5817], ["C", 0.8344, 0.0006, 0.5832], ["C", 0.6659, 0.1674, 0.582], ["C", 0.8325, 0.5012, 0.5836], ["C", 0.9995, 0.8358, 0.5815], ["C", 0.9978, 0.3344, 0.5824], ["Si", 0.1663, 0.6664, 0.5411], ["Si", 0.3335, 0.0008, 0.5416], ["Si", 0.1669, 0.1674, 0.5411], ["Si", 0.3332, 0.5005, 0.5419], ["Si", 0.4999, 0.8337, 0.5414], ["Si", 0.4998, 0.3336, 0.5411], ["Si", 0.6667, 0.6667, 0.5409], ["Si", 0.8336, 0.0001, 0.5416], ["Si", 0.6665, 0.1667, 0.5411], ["Si", 0.8332, 0.5001, 0.5416], ["Si", 0.9997, 0.8338, 0.5409], ["Si", 0.9996, 0.3336, 0.5414], ["C", 0.1667, 0.5, 0.5276], ["C", 0.3333, 0.8333, 0.5276], ["C", 0.1667, 1.0, 0.5276], ["C", 0.3333, 0.3333, 0.5276], ["C", 0.5, 0.6667, 0.5276], ["C", 0.5, 0.1667, 0.5276], ["C", 0.6667, 0.5, 0.5276], ["C", 0.8333, 0.8333, 0.5276], ["C", 0.6667, 1.0, 0.5276], ["C", 0.8333, 0.3333, 0.5276], ["C", 0.0, 0.6667, 0.5276], ["C", 0.0, 0.1667, 0.5276], ["Si", 0.1667, 0.5, 0.4864], ["Si", 0.3333, 0.8333, 0.4864], ["Si", 0.1667, 1.0, 0.4864], ["Si", 0.3333, 0.3333, 0.4864], ["Si", 0.5, 0.6667, 0.4864], ["Si", 0.5, 0.1667, 0.4864], ["Si", 0.6667, 0.5, 0.4864], ["Si", 0.8333, 0.8333, 0.4864], ["Si", 0.6667, 1.0, 0.4864], ["Si", 0.8333, 0.3333, 0.4864], ["Si", 0.0, 0.6667, 0.4864], ["Si", 0.0, 0.1667, 0.4864], ["C", 0.1667, 0.6667, 0.4727], ["C", 0.3333, 0.0, 0.4727], ["C", 0.1667, 0.1667, 0.4727], ["C", 0.3333, 0.5, 0.4727], ["C", 0.5, 0.8333, 0.4727], ["C", 0.5, 0.3333, 0.4727], ["C", 0.6667, 0.6667, 0.4727], ["C", 0.8333, 0.0, 0.4727], ["C", 0.6667, 0.1667, 0.4727], ["C", 0.8333, 0.5, 0.4727], ["C", 0.0, 0.8333, 0.4727], ["C", 0.0, 0.3333, 0.4727], ["Si", 0.1667, 0.6667, 0.4317], ["Si", 0.3333, 0.0, 0.4317], ["Si", 0.1667, 0.1667, 0.4317], ["Si", 0.3333, 0.5, 0.4317], ["Si", 0.5, 0.8333, 0.4317], ["Si", 0.5, 0.3333, 0.4317], ["Si", 0.6667, 0.6667, 0.4317], ["Si", 0.8333, 0.0, 0.4317], ["Si", 0.6667, 0.1667, 0.4317], ["Si", 0.8333, 0.5, 0.4317], ["Si", 0.0, 0.8333, 0.4317], ["Si", 0.0, 0.3333, 0.4317], ["C", 1.0, 0.5, 0.4181], ["C", 0.1667, 0.8333, 0.4181], ["C", 0.0, 0.0, 0.4181], ["C", 0.1667, 0.3333, 0.4181], ["C", 0.3333, 0.6667, 0.4181], ["C", 0.3333, 0.1667, 0.4181], ["C", 0.5, 0.5, 0.4181], ["C", 0.6667, 0.8333, 0.4181], ["C", 0.5, 1.0, 0.4181], ["C", 0.6667, 0.3333, 0.4181], ["C", 0.8333, 0.6667, 0.4181], ["C", 0.8333, 0.1667, 0.4181], ["Si", 1.0, 0.5, 0.3769], ["Si", 0.1667, 0.8333, 0.3769], ["Si", 0.0, 0.0, 0.3769], ["Si", 0.1667, 0.3333, 0.3769], ["Si", 0.3333, 0.6667, 0.3769], ["Si", 0.3333, 0.1667, 0.3769], ["Si", 0.5, 0.5, 0.3769], ["Si", 0.6667, 0.8333, 0.3769], ["Si", 0.5, 1.0, 0.3769], ["Si", 0.6667, 0.3333, 0.3769], ["Si", 0.8333, 0.6667, 0.3769], ["Si", 0.8333, 0.1667, 0.3769], ["C", 0.1667, 0.6667, 0.3632], ["C", 0.3333, 0.0, 0.3632], ["C", 0.1667, 0.1667, 0.3632], ["C", 0.3333, 0.5, 0.3632], ["C", 0.5, 0.8333, 0.3632], ["C", 0.5, 0.3333, 0.3632], ["C", 0.6667, 0.6667, 0.3632], ["C", 0.8333, 0.0, 0.3632], ["C", 0.6667, 0.1667, 0.3632], ["C", 0.8333, 0.5, 0.3632], ["C", 0.0, 0.8333, 0.3632], ["C", 0.0, 0.3333, 0.3632], ["H", 0.1667, 0.6667, 0.3399], ["H", 0.3333, 0.0, 0.3399], ["H", 0.1667, 0.1667, 0.3399], ["H", 0.3333, 0.5, 0.3399], ["H", 0.5, 0.8333, 0.3399], ["H", 0.5, 0.3333, 0.3399], ["H", 0.6667, 0.6667, 0.3399], ["H", 0.8333, 0.0, 0.3399], ["H", 0.6667, 0.1667, 0.3399], ["H", 0.8333, 0.5, 0.3399], ["H", 0.0, 0.8333, 0.3399], ["H", 0.0, 0.3333, 0.3399], ["Si", 0.9986, 0.504, 0.9996], ["Si", 0.1688, 0.8345, 0.9999], ["Si", 0.9979, 0.0024, 0.9997], ["Si", 0.167, 0.334, 0.9998], ["Si", 0.3296, 0.6639, 0.9996], ["Si", 0.3285, 0.1649, 0.9993], ["Si", 0.4984, 0.5022, 0.9995], ["Si", 0.6677, 0.8338, 0.0005], ["Si", 0.4999, 0.005, 0.0], ["Si", 0.6679, 0.3356, 0.9997], ["Si", 0.8303, 0.6648, 0.0001], ["Si", 0.831, 0.1648, 0.9994], ["C", 0.1661, 0.6675, 0.0138], ["C", 0.3327, 0.0016, 0.0138], ["C", 0.1653, 0.1674, 0.0138], ["C", 0.3314, 0.5, 0.0141], ["C", 0.4983, 0.8341, 0.0121], ["C", 0.4982, 0.3327, 0.0122], ["C", 0.6658, 0.6671, 0.0139], ["C", 0.8324, 0.0005, 0.0144], ["C", 0.6668, 0.1685, 0.0138], ["C", 0.8325, 0.5005, 0.0141], ["C", 0.9998, 0.8341, 0.0123], ["C", 0.9991, 0.3348, 0.0122], ["Si", 0.1665, 0.6666, 0.0547], ["Si", 0.3332, 0.0005, 0.0547], ["Si", 0.1666, 0.1669, 0.0547], ["Si", 0.3329, 0.4999, 0.0547], ["Si", 0.4996, 0.8334, 0.0542], ["Si", 0.4995, 0.3331, 0.0541], ["Si", 0.6665, 0.6667, 0.0547], ["Si", 0.8334, 0.0003, 0.0549], ["Si", 0.6668, 0.167, 0.0547], ["Si", 0.8332, 0.4999, 0.0548], ["Si", 1.0, 0.8335, 0.0542], ["Si", 0.9998, 0.3336, 0.0541], ["C", 0.1667, 0.5, 0.0683], ["C", 0.3333, 0.8333, 0.0683], ["C", 0.1667, 1.0, 0.0683], ["C", 0.3333, 0.3333, 0.0683], ["C", 0.5, 0.6667, 0.0683], ["C", 0.5, 0.1667, 0.0683], ["C", 0.6667, 0.5, 0.0683], ["C", 0.8333, 0.8333, 0.0683], ["C", 0.6667, 1.0, 0.0683], ["C", 0.8333, 0.3333, 0.0683], ["C", 0.0, 0.6667, 0.0683], ["C", 0.0, 0.1667, 0.0683], ["Si", 0.1667, 0.5, 0.1095], ["Si", 0.3333, 0.8333, 0.1095], ["Si", 0.1667, 1.0, 0.1095], ["Si", 0.3333, 0.3333, 0.1095], ["Si", 0.5, 0.6667, 0.1095], ["Si", 0.5, 0.1667, 0.1095], ["Si", 0.6667, 0.5, 0.1095], ["Si", 0.8333, 0.8333, 0.1095], ["Si", 0.6667, 1.0, 0.1095], ["Si", 0.8333, 0.3333, 0.1095], ["Si", 0.0, 0.6667, 0.1095], ["Si", 0.0, 0.1667, 0.1095], ["C", 0.1667, 0.6667, 0.1232], ["C", 0.3333, 0.0, 0.1232], ["C", 0.1667, 0.1667, 0.1232], ["C", 0.3333, 0.5, 0.1232], ["C", 0.5, 0.8333, 0.1232], ["C", 0.5, 0.3333, 0.1232], ["C", 0.6667, 0.6667, 0.1232], ["C", 0.8333, 0.0, 0.1232], ["C", 0.6667, 0.1667, 0.1232], ["C", 0.8333, 0.5, 0.1232], ["C", 0.0, 0.8333, 0.1232], ["C", 0.0, 0.3333, 0.1232], ["Si", 0.1667, 0.6667, 0.1643], ["Si", 0.3333, 0.0, 0.1643], ["Si", 0.1667, 0.1667, 0.1643], ["Si", 0.3333, 0.5, 0.1643], ["Si", 0.5, 0.8333, 0.1643], ["Si", 0.5, 0.3333, 0.1643], ["Si", 0.6667, 0.6667, 0.1643], ["Si", 0.8333, 0.0, 0.1643], ["Si", 0.6667, 0.1667, 0.1643], ["Si", 0.8333, 0.5, 0.1643], ["Si", 0.0, 0.8333, 0.1643], ["Si", 0.0, 0.3333, 0.1643], ["C", 1.0, 0.5, 0.1778], ["C", 0.1667, 0.8333, 0.1778], ["C", 0.0, 0.0, 0.1778], ["C", 0.1667, 0.3333, 0.1778], ["C", 0.3333, 0.6667, 0.1778], ["C", 0.3333, 0.1667, 0.1778], ["C", 0.5, 0.5, 0.1778], ["C", 0.6667, 0.8333, 0.1778], ["C", 0.5, 1.0, 0.1778], ["C", 0.6667, 0.3333, 0.1778], ["C", 0.8333, 0.6667, 0.1778], ["C", 0.8333, 0.1667, 0.1778], ["Si", 1.0, 0.5, 0.219], ["Si", 0.1667, 0.8333, 0.219], ["Si", 0.0, 0.0, 0.219], ["Si", 0.1667, 0.3333, 0.219], ["Si", 0.3333, 0.6667, 0.219], ["Si", 0.3333, 0.1667, 0.219], ["Si", 0.5, 0.5, 0.219], ["Si", 0.6667, 0.8333, 0.219], ["Si", 0.5, 1.0, 0.219], ["Si", 0.6667, 0.3333, 0.219], ["Si", 0.8333, 0.6667, 0.219], ["Si", 0.8333, 0.1667, 0.219], ["C", 0.1667, 0.6667, 0.2327], ["C", 0.3333, 0.0, 0.2327], ["C", 0.1667, 0.1667, 0.2327], ["C", 0.3333, 0.5, 0.2327], ["C", 0.5, 0.8333, 0.2327], ["C", 0.5, 0.3333, 0.2327], ["C", 0.6667, 0.6667, 0.2327], ["C", 0.8333, 0.0, 0.2327], ["C", 0.6667, 0.1667, 0.2327], ["C", 0.8333, 0.5, 0.2327], ["C", 0.0, 0.8333, 0.2327], ["C", 0.0, 0.3333, 0.2327], ["H", 0.1667, 0.6667, 0.256], ["H", 0.3333, 0.0, 0.256], ["H", 0.1667, 0.1667, 0.256], ["H", 0.3333, 0.5, 0.256], ["H", 0.5, 0.8333, 0.256], ["H", 0.5, 0.3333, 0.256], ["H", 0.6667, 0.6667, 0.256], ["H", 0.8333, 0.0, 0.256], ["H", 0.6667, 0.1667, 0.256], ["H", 0.8333, 0.5, 0.256], ["H", 0.0, 0.8333, 0.256], ["H", 0.0, 0.3333, 0.256], ["Nb", 0.5886, 0.8203, 0.7236], ["O", 0.1889, 0.3308, 0.8209], ["N", 0.0213, 0.1999, 0.7664], ["Nb", 0.9645, 0.5552, 0.7719], ["O", 0.9862, 0.9122, 0.7443], ["Nb", 0.6464, 0.1122, 0.6641], ["O", 0.7887, 0.986, 0.8049], ["O", 0.1898, 0.8374, 0.9642], ["N", 0.4957, 0.6794, 0.9081], ["Nb", 0.9685, 0.3166, 0.6568], ["O", 0.6826, 0.3408, 0.9639], ["O", 0.9855, 0.9656, 0.8592], ["O", 0.6317, 0.9709, 0.6882], ["O", 0.1787, 0.5257, 0.9161], ["O", 0.8496, 0.3402, 0.7809], ["N", 0.6767, 0.0176, 0.913], ["O", 0.3385, 0.1955, 0.632], ["O", 0.4736, 0.9303, 0.8594], ["O", 0.391, 0.2091, 0.8342], ["O", 0.0329, 0.2214, 0.6842], ["O", 0.1037, 0.0044, 0.686], ["Nb", 0.6457, 0.6803, 0.6606], ["O", 0.6444, 0.3168, 0.6316], ["O", 0.3102, 0.6462, 0.9639], ["Nb", 0.6357, 0.5621, 0.7737], ["N", 0.8116, 0.1489, 0.9621], ["O", 0.6427, 0.1283, 0.8227], ["N", 0.0129, 0.5065, 0.635], ["O", 0.6447, 0.4132, 0.8062], ["O", 0.1794, 0.5594, 0.6887], ["Nb", 0.5059, 0.3285, 0.6606], ["Nb", 0.1498, 0.1758, 0.9352], ["Nb", 0.5081, 0.8664, 0.8936], ["N", 0.1537, 0.5295, 0.7752], ["Nb", 0.917, 0.0002, 0.7732], ["O", 0.3048, 0.1442, 0.9633], ["Nb", 0.4479, 0.4732, 0.7148], ["N", 0.1394, 0.3153, 0.6336], ["O", 0.5199, 0.1823, 0.6829], ["Nb", 0.3386, 0.0032, 0.9346], ["N", 0.3028, 0.0057, 0.726], ["Nb", 0.3765, 0.3802, 0.8285], ["N", 0.657, 0.1697, 0.7352], ["Nb", 0.1468, 0.6564, 0.9335], ["O", 0.3229, 0.6905, 0.6322], ["O", 0.7977, 0.5505, 0.7572], ["Nb", 0.0078, 0.8653, 0.8878], ["O", 0.8223, 0.8002, 0.6799], ["Nb", 0.849, 0.2364, 0.7482], ["N", 0.9873, 0.6677, 0.9143], ["Nb", 0.3654, 0.5222, 0.936], ["O", 0.4994, 0.0289, 0.9643], ["Nb", 0.1139, 0.8755, 0.7211], ["O", 0.7584, 0.7102, 0.7993], ["N", 0.8184, 0.1676, 0.6337], ["O", 0.6361, 0.827, 0.8625], ["N", 0.5242, 0.6787, 0.6899], ["Nb", 0.2042, 0.5971, 0.7323], ["Nb", 0.5417, 0.2179, 0.8104], ["O", 0.4965, 0.1452, 0.9163], ["Nb", 0.632, 0.6539, 0.8826], ["O", 0.1764, 0.3322, 0.9637], ["O", 0.8191, 0.6473, 0.9649], ["Nb", 0.2061, 0.3884, 0.7769], ["Nb", 0.4878, 0.1784, 0.7343], ["O", 0.5217, 0.5055, 0.6317], ["O", 0.9913, 0.1317, 0.9134], ["O", 0.6316, 0.5007, 0.6805], ["O", 0.8249, 0.8317, 0.9092], ["N", 0.0333, 0.011, 0.6332], ["O", 0.3014, 0.3396, 0.9155], ["O", 0.7602, 0.9822, 0.7443], ["N", 0.4244, 0.4565, 0.7908], ["O", 0.4863, 0.8093, 0.804], ["O", 0.6555, 0.8132, 0.631], ["N", 0.0955, 0.6964, 0.7422], ["O", 0.9861, 0.6641, 0.8051], ["O", 0.4485, 0.1382, 0.7762], ["O", 0.8084, 0.2823, 0.681], ["N", 0.5157, 0.3754, 0.7386], ["Nb", 0.8211, 0.9744, 0.9375], ["O", 0.0, 0.5261, 0.964], ["Nb", 0.9407, 0.7936, 0.8265], ["O", 0.8374, 0.6885, 0.6314], ["N", 0.3238, 0.8367, 0.9154], ["Nb", 0.6151, 0.9299, 0.8273], ["O", 0.6721, 0.5327, 0.908], ["O", 0.9753, 0.4066, 0.7299], ["N", 0.0815, 0.7536, 0.6829], ["O", 0.398, 0.7698, 0.7332], ["Nb", 0.9952, 0.8425, 0.6581], ["Nb", 0.6898, 0.1809, 0.9362], ["O", 0.171, 0.0098, 0.9132], ["O", 0.0253, 0.9545, 0.8019], ["N", 0.2829, 0.4492, 0.7364], ["Nb", 0.1579, 0.1842, 0.6614], ["N", 0.5983, 0.668, 0.7437], ["O", 0.8051, 0.3547, 0.9163], ["N", 0.4853, 0.5143, 0.963], ["O", 0.0694, 0.789, 0.8573], ["N", 0.9928, 0.021, 0.9626], ["O", 0.7982, 0.6977, 0.858], ["Nb", 0.1618, 0.663, 0.6571], ["O", 0.1485, 0.8198, 0.6303], ["Nb", 0.8111, 0.528, 0.9325], ["O", 0.4872, 0.5169, 0.8577], ["O", 0.5137, 0.0106, 0.6321], ["O", 0.6846, 0.8436, 0.965], ["N", 0.3455, 0.3201, 0.6825]]}, "structure_after_r2scan": {"lattice_angstrom": [[9.228, 5.328, 0.0], [-9.228, 5.328, 0.0], [0.0, 0.0, 45.986]], "sites_fractional": [["Si", 0.002, 0.4993, 0.5967], ["Si", 0.1647, 0.8311, 0.5948], ["Si", 0.0072, 0.002, 0.5964], ["Si", 0.1643, 0.3305, 0.5968], ["Si", 0.3344, 0.6709, 0.5965], ["Si", 0.3346, 0.1704, 0.596], ["Si", 0.5035, 0.5004, 0.5959], ["Si", 0.666, 0.8305, 0.5958], ["Si", 0.5027, 0.0012, 0.5967], ["Si", 0.6657, 0.3307, 0.5954], ["Si", 0.8346, 0.6692, 0.5957], ["Si", 0.8315, 0.164, 0.596], ["C", 0.1668, 0.6657, 0.5819], ["C", 0.3342, 0.0009, 0.5838], ["C", 0.1693, 0.1686, 0.5818], ["C", 0.3343, 0.5011, 0.5842], ["C", 0.5014, 0.8346, 0.5826], ["C", 0.5011, 0.3339, 0.5819], ["C", 0.6675, 0.6661, 0.5818], ["C", 0.8353, 0.9985, 0.5835], ["C", 0.6669, 0.1659, 0.5819], ["C", 0.8344, 0.5002, 0.5837], ["C", 0.0005, 0.8335, 0.5816], ["C", 0.999, 0.3322, 0.5825], ["Si", 0.1663, 0.6659, 0.5411], ["Si", 0.3336, 0.0003, 0.5417], ["Si", 0.1671, 0.167, 0.5411], ["Si", 0.3333, 0.5, 0.5419], ["Si", 0.5002, 0.8336, 0.5414], ["Si", 0.4999, 0.3334, 0.5411], ["Si", 0.6668, 0.6665, 0.541], ["Si", 0.8338, 0.9996, 0.5417], ["Si", 0.6667, 0.1663, 0.5411], ["Si", 0.8338, 0.5, 0.5416], ["Si", 0.9998, 0.8334, 0.5409], ["Si", 0.9997, 0.3332, 0.5414], ["C", 0.1667, 0.5, 0.5276], ["C", 0.3333, 0.8333, 0.5276], ["C", 0.1667, 1.0, 0.5276], ["C", 0.3333, 0.3333, 0.5276], ["C", 0.5, 0.6667, 0.5276], ["C", 0.5, 0.1667, 0.5276], ["C", 0.6667, 0.5, 0.5276], ["C", 0.8333, 0.8333, 0.5276], ["C", 0.6667, 1.0, 0.5276], ["C", 0.8333, 0.3333, 0.5276], ["C", 0.0, 0.6667, 0.5276], ["C", 0.0, 0.1667, 0.5276], ["Si", 0.1667, 0.5, 0.4864], ["Si", 0.3333, 0.8333, 0.4864], ["Si", 0.1667, 1.0, 0.4864], ["Si", 0.3333, 0.3333, 0.4864], ["Si", 0.5, 0.6667, 0.4864], ["Si", 0.5, 0.1667, 0.4864], ["Si", 0.6667, 0.5, 0.4864], ["Si", 0.8333, 0.8333, 0.4864], ["Si", 0.6667, 1.0, 0.4864], ["Si", 0.8333, 0.3333, 0.4864], ["Si", 0.0, 0.6667, 0.4864], ["Si", 0.0, 0.1667, 0.4864], ["C", 0.1667, 0.6667, 0.4727], ["C", 0.3333, 0.0, 0.4727], ["C", 0.1667, 0.1667, 0.4727], ["C", 0.3333, 0.5, 0.4727], ["C", 0.5, 0.8333, 0.4727], ["C", 0.5, 0.3333, 0.4727], ["C", 0.6667, 0.6667, 0.4727], ["C", 0.8333, 0.0, 0.4727], ["C", 0.6667, 0.1667, 0.4727], ["C", 0.8333, 0.5, 0.4727], ["C", 0.0, 0.8333, 0.4727], ["C", 0.0, 0.3333, 0.4727], ["Si", 0.1667, 0.6667, 0.4317], ["Si", 0.3333, 0.0, 0.4317], ["Si", 0.1667, 0.1667, 0.4317], ["Si", 0.3333, 0.5, 0.4317], ["Si", 0.5, 0.8333, 0.4317], ["Si", 0.5, 0.3333, 0.4317], ["Si", 0.6667, 0.6667, 0.4317], ["Si", 0.8333, 0.0, 0.4317], ["Si", 0.6667, 0.1667, 0.4317], ["Si", 0.8333, 0.5, 0.4317], ["Si", 0.0, 0.8333, 0.4317], ["Si", 0.0, 0.3333, 0.4317], ["C", 1.0, 0.5, 0.4181], ["C", 0.1667, 0.8333, 0.4181], ["C", 0.0, 0.0, 0.4181], ["C", 0.1667, 0.3333, 0.4181], ["C", 0.3333, 0.6667, 0.4181], ["C", 0.3333, 0.1667, 0.4181], ["C", 0.5, 0.5, 0.4181], ["C", 0.6667, 0.8333, 0.4181], ["C", 0.5, 1.0, 0.4181], ["C", 0.6667, 0.3333, 0.4181], ["C", 0.8333, 0.6667, 0.4181], ["C", 0.8333, 0.1667, 0.4181], ["Si", 1.0, 0.5, 0.3769], ["Si", 0.1667, 0.8333, 0.3769], ["Si", 0.0, 0.0, 0.3769], ["Si", 0.1667, 0.3333, 0.3769], ["Si", 0.3333, 0.6667, 0.3769], ["Si", 0.3333, 0.1667, 0.3769], ["Si", 0.5, 0.5, 0.3769], ["Si", 0.6667, 0.8333, 0.3769], ["Si", 0.5, 1.0, 0.3769], ["Si", 0.6667, 0.3333, 0.3769], ["Si", 0.8333, 0.6667, 0.3769], ["Si", 0.8333, 0.1667, 0.3769], ["C", 0.1667, 0.6667, 0.3632], ["C", 0.3333, 0.0, 0.3632], ["C", 0.1667, 0.1667, 0.3632], ["C", 0.3333, 0.5, 0.3632], ["C", 0.5, 0.8333, 0.3632], ["C", 0.5, 0.3333, 0.3632], ["C", 0.6667, 0.6667, 0.3632], ["C", 0.8333, 0.0, 0.3632], ["C", 0.6667, 0.1667, 0.3632], ["C", 0.8333, 0.5, 0.3632], ["C", 0.0, 0.8333, 0.3632], ["C", 0.0, 0.3333, 0.3632], ["H", 0.1667, 0.6667, 0.3399], ["H", 0.3333, 0.0, 0.3399], ["H", 0.1667, 0.1667, 0.3399], ["H", 0.3333, 0.5, 0.3399], ["H", 0.5, 0.8333, 0.3399], ["H", 0.5, 0.3333, 0.3399], ["H", 0.6667, 0.6667, 0.3399], ["H", 0.8333, 0.0, 0.3399], ["H", 0.6667, 0.1667, 0.3399], ["H", 0.8333, 0.5, 0.3399], ["H", 0.0, 0.8333, 0.3399], ["H", 0.0, 0.3333, 0.3399], ["Si", 0.9984, 0.5028, 0.9997], ["Si", 0.169, 0.8329, 0.9998], ["Si", 0.9972, 0.001, 0.9998], ["Si", 0.1667, 0.3326, 0.9999], ["Si", 0.3293, 0.6624, 0.9997], ["Si", 0.3279, 0.1629, 0.9994], ["Si", 0.4986, 0.501, 0.9997], ["Si", 0.6678, 0.8327, 0.0005], ["Si", 0.4998, 0.0037, 0.0002], ["Si", 0.6678, 0.334, 0.9997], ["Si", 0.8299, 0.6632, 0.0003], ["Si", 0.8308, 0.1635, 0.9996], ["C", 0.1659, 0.6661, 0.0138], ["C", 0.3325, 0.0001, 0.0139], ["C", 0.1651, 0.1663, 0.0138], ["C", 0.3313, 0.4988, 0.0141], ["C", 0.4984, 0.833, 0.0119], ["C", 0.498, 0.3314, 0.0121], ["C", 0.6658, 0.6662, 0.0139], ["C", 0.8319, 0.9993, 0.0144], ["C", 0.6665, 0.1673, 0.0138], ["C", 0.8322, 0.4991, 0.0142], ["C", 0.9998, 0.8328, 0.0121], ["C", 0.9991, 0.3339, 0.0121], ["Si", 0.1664, 0.6663, 0.0547], ["Si", 0.3332, 0.0002, 0.0547], ["Si", 0.1665, 0.1667, 0.0547], ["Si", 0.3327, 0.4996, 0.0547], ["Si", 0.4996, 0.8332, 0.0542], ["Si", 0.4994, 0.3327, 0.0541], ["Si", 0.6665, 0.6665, 0.0547], ["Si", 0.8332, 1.0, 0.0549], ["Si", 0.6668, 0.1669, 0.0547], ["Si", 0.8331, 0.4996, 0.0548], ["Si", 1.0, 0.8333, 0.0541], ["Si", 0.9998, 0.3334, 0.0541], ["C", 0.1667, 0.5, 0.0683], ["C", 0.3333, 0.8333, 0.0683], ["C", 0.1667, 1.0, 0.0683], ["C", 0.3333, 0.3333, 0.0683], ["C", 0.5, 0.6667, 0.0683], ["C", 0.5, 0.1667, 0.0683], ["C", 0.6667, 0.5, 0.0683], ["C", 0.8333, 0.8333, 0.0683], ["C", 0.6667, 1.0, 0.0683], ["C", 0.8333, 0.3333, 0.0683], ["C", 0.0, 0.6667, 0.0683], ["C", 0.0, 0.1667, 0.0683], ["Si", 0.1667, 0.5, 0.1095], ["Si", 0.3333, 0.8333, 0.1095], ["Si", 0.1667, 1.0, 0.1095], ["Si", 0.3333, 0.3333, 0.1095], ["Si", 0.5, 0.6667, 0.1095], ["Si", 0.5, 0.1667, 0.1095], ["Si", 0.6667, 0.5, 0.1095], ["Si", 0.8333, 0.8333, 0.1095], ["Si", 0.6667, 1.0, 0.1095], ["Si", 0.8333, 0.3333, 0.1095], ["Si", 0.0, 0.6667, 0.1095], ["Si", 0.0, 0.1667, 0.1095], ["C", 0.1667, 0.6667, 0.1232], ["C", 0.3333, 0.0, 0.1232], ["C", 0.1667, 0.1667, 0.1232], ["C", 0.3333, 0.5, 0.1232], ["C", 0.5, 0.8333, 0.1232], ["C", 0.5, 0.3333, 0.1232], ["C", 0.6667, 0.6667, 0.1232], ["C", 0.8333, 0.0, 0.1232], ["C", 0.6667, 0.1667, 0.1232], ["C", 0.8333, 0.5, 0.1232], ["C", 0.0, 0.8333, 0.1232], ["C", 0.0, 0.3333, 0.1232], ["Si", 0.1667, 0.6667, 0.1643], ["Si", 0.3333, 0.0, 0.1643], ["Si", 0.1667, 0.1667, 0.1643], ["Si", 0.3333, 0.5, 0.1643], ["Si", 0.5, 0.8333, 0.1643], ["Si", 0.5, 0.3333, 0.1643], ["Si", 0.6667, 0.6667, 0.1643], ["Si", 0.8333, 0.0, 0.1643], ["Si", 0.6667, 0.1667, 0.1643], ["Si", 0.8333, 0.5, 0.1643], ["Si", 0.0, 0.8333, 0.1643], ["Si", 0.0, 0.3333, 0.1643], ["C", 1.0, 0.5, 0.1778], ["C", 0.1667, 0.8333, 0.1778], ["C", 0.0, 0.0, 0.1778], ["C", 0.1667, 0.3333, 0.1778], ["C", 0.3333, 0.6667, 0.1778], ["C", 0.3333, 0.1667, 0.1778], ["C", 0.5, 0.5, 0.1778], ["C", 0.6667, 0.8333, 0.1778], ["C", 0.5, 1.0, 0.1778], ["C", 0.6667, 0.3333, 0.1778], ["C", 0.8333, 0.6667, 0.1778], ["C", 0.8333, 0.1667, 0.1778], ["Si", 1.0, 0.5, 0.219], ["Si", 0.1667, 0.8333, 0.219], ["Si", 0.0, 0.0, 0.219], ["Si", 0.1667, 0.3333, 0.219], ["Si", 0.3333, 0.6667, 0.219], ["Si", 0.3333, 0.1667, 0.219], ["Si", 0.5, 0.5, 0.219], ["Si", 0.6667, 0.8333, 0.219], ["Si", 0.5, 1.0, 0.219], ["Si", 0.6667, 0.3333, 0.219], ["Si", 0.8333, 0.6667, 0.219], ["Si", 0.8333, 0.1667, 0.219], ["C", 0.1667, 0.6667, 0.2327], ["C", 0.3333, 0.0, 0.2327], ["C", 0.1667, 0.1667, 0.2327], ["C", 0.3333, 0.5, 0.2327], ["C", 0.5, 0.8333, 0.2327], ["C", 0.5, 0.3333, 0.2327], ["C", 0.6667, 0.6667, 0.2327], ["C", 0.8333, 0.0, 0.2327], ["C", 0.6667, 0.1667, 0.2327], ["C", 0.8333, 0.5, 0.2327], ["C", 0.0, 0.8333, 0.2327], ["C", 0.0, 0.3333, 0.2327], ["H", 0.1667, 0.6667, 0.256], ["H", 0.3333, 0.0, 0.256], ["H", 0.1667, 0.1667, 0.256], ["H", 0.3333, 0.5, 0.256], ["H", 0.5, 0.8333, 0.256], ["H", 0.5, 0.3333, 0.256], ["H", 0.6667, 0.6667, 0.256], ["H", 0.8333, 0.0, 0.256], ["H", 0.6667, 0.1667, 0.256], ["H", 0.8333, 0.5, 0.256], ["H", 0.0, 0.8333, 0.256], ["H", 0.0, 0.3333, 0.256], ["Nb", 0.6048, 0.8102, 0.7242], ["O", 0.1983, 0.3288, 0.8213], ["N", 0.0358, 0.1906, 0.7677], ["Nb", 0.9829, 0.5486, 0.7732], ["O", 0.0082, 0.9099, 0.744], ["Nb", 0.6523, 0.1027, 0.6644], ["O", 0.7899, 0.9587, 0.8028], ["O", 0.1925, 0.8348, 0.9642], ["N", 0.4969, 0.6725, 0.9079], ["Nb", 0.973, 0.3107, 0.657], ["O", 0.6836, 0.3387, 0.9639], ["O", 0.9863, 0.9453, 0.8584], ["O", 0.6363, 0.9608, 0.688], ["O", 0.1798, 0.5218, 0.9162], ["O", 0.8749, 0.3356, 0.781], ["N", 0.6741, 0.0088, 0.9133], ["O", 0.3434, 0.1936, 0.6321], ["O", 0.4774, 0.9099, 0.8582], ["O", 0.3972, 0.1992, 0.8348], ["O", 0.0383, 0.214, 0.6844], ["O", 0.1111, 0.9987, 0.686], ["Nb", 0.65, 0.6774, 0.6602], ["O", 0.6493, 0.3171, 0.631], ["O", 0.3098, 0.6421, 0.964], ["Nb", 0.648, 0.5432, 0.7734], ["N", 0.8121, 0.1483, 0.9623], ["O", 0.6255, 0.0874, 0.8162], ["N", 0.0164, 0.4989, 0.6353], ["O", 0.6524, 0.3779, 0.8022], ["O", 0.1922, 0.5621, 0.6888], ["Nb", 0.5146, 0.3236, 0.6598], ["Nb", 0.1461, 0.1692, 0.9354], ["Nb", 0.5037, 0.8554, 0.8943], ["N", 0.1722, 0.526, 0.7755], ["Nb", 0.9299, 0.9886, 0.7726], ["O", 0.3029, 0.1389, 0.9635], ["Nb", 0.4583, 0.4629, 0.7139], ["N", 0.1426, 0.3087, 0.6339], ["O", 0.5345, 0.1831, 0.6827], ["Nb", 0.3412, 0.0036, 0.9348], ["N", 0.3214, 0.9893, 0.7217], ["Nb", 0.3824, 0.3701, 0.8293], ["N", 0.6664, 0.1645, 0.7376], ["Nb", 0.1514, 0.6539, 0.934], ["O", 0.3274, 0.6886, 0.6319], ["O", 0.8169, 0.5451, 0.7575], ["Nb", 0.0138, 0.8495, 0.8884], ["O", 0.8252, 0.7984, 0.6799], ["Nb", 0.8645, 0.2286, 0.7482], ["N", 0.9905, 0.6655, 0.915], ["Nb", 0.3648, 0.5146, 0.9362], ["O", 0.5008, 0.0284, 0.9644], ["Nb", 0.1289, 0.8653, 0.7203], ["O", 0.7635, 0.6763, 0.8024], ["N", 0.8224, 0.1646, 0.6337], ["O", 0.6546, 0.8218, 0.863], ["N", 0.528, 0.6662, 0.6908], ["Nb", 0.2233, 0.5929, 0.7328], ["Nb", 0.5306, 0.1886, 0.8083], ["O", 0.4964, 0.1449, 0.9163], ["Nb", 0.6382, 0.6495, 0.8832], ["O", 0.1761, 0.3293, 0.9637], ["O", 0.817, 0.6435, 0.965], ["Nb", 0.2187, 0.3799, 0.7768], ["Nb", 0.4966, 0.1681, 0.7337], ["O", 0.5233, 0.5019, 0.6319], ["O", 0.9897, 0.127, 0.9131], ["O", 0.6384, 0.4955, 0.6797], ["O", 0.8317, 0.8283, 0.9097], ["N", 0.0396, 0.0065, 0.6332], ["O", 0.3023, 0.3327, 0.9161], ["O", 0.7801, 0.9796, 0.7428], ["N", 0.434, 0.4364, 0.791], ["O", 0.4902, 0.7612, 0.8066], ["O", 0.6545, 0.8099, 0.6314], ["N", 0.1104, 0.6863, 0.7419], ["O", 0.0043, 0.6543, 0.806], ["O", 0.4292, 0.12, 0.7741], ["O", 0.8153, 0.2693, 0.6823], ["N", 0.5309, 0.37, 0.7382], ["Nb", 0.8186, 0.9654, 0.9364], ["O", 0.9995, 0.5247, 0.9639], ["Nb", 0.9462, 0.7778, 0.8283], ["O", 0.8381, 0.6861, 0.6316], ["N", 0.3287, 0.8346, 0.9158], ["Nb", 0.6182, 0.9021, 0.8266], ["O", 0.6725, 0.5281, 0.9097], ["O", 0.9932, 0.3912, 0.729], ["N", 0.0827, 0.7454, 0.6826], ["O", 0.4164, 0.7619, 0.7354], ["Nb", 0.9993, 0.8397, 0.6582], ["Nb", 0.6916, 0.175, 0.9362], ["O", 0.1714, 0.0042, 0.9135], ["O", 0.0268, 0.9326, 0.8018], ["N", 0.2955, 0.4414, 0.7365], ["Nb", 0.1643, 0.1793, 0.6619], ["N", 0.6174, 0.6639, 0.7453], ["O", 0.8082, 0.3507, 0.9167], ["N", 0.4847, 0.5107, 0.9631], ["O", 0.0801, 0.776, 0.8583], ["N", 0.9914, 0.0191, 0.9626], ["O", 0.812, 0.6822, 0.861], ["Nb", 0.1673, 0.6578, 0.657], ["O", 0.147, 0.8121, 0.6305], ["Nb", 0.8131, 0.5222, 0.9335], ["O", 0.4997, 0.5112, 0.8575], ["O", 0.5168, 0.0088, 0.6323], ["O", 0.6855, 0.8401, 0.9648], ["N", 0.3524, 0.3099, 0.6835]]}, "definitions": "The barrier for holes is the channel's valence edge less the insulator's, and that for electrons is the insulator's conduction edge less the channel's. By our own rule, the glass's valence edge passes over one filled level for every 20 anions, which in oxides usually puts it 0.2 to 0.7 eV under the highest, and with nitrogen can put it further. Its conduction edge passes over up to as many empty levels that are spread over fewer than ten atoms.", "run_times": ["r²SCAN and HSE06 on the channel's crystal (8 atoms): 8 s on 16 vCPUs (Intel Xeon).", "melt, quench and vibrations of the glass with PET-MAD, 6 runs (102 atoms): 967 to 1,585 s each on 4 vCPUs (AMD EPYC, Intel Xeon).", "r²SCAN relaxation of the glass in the DFT code, 6 runs (102 atoms): 136 to 446 s each on 16 vCPUs (AMD EPYC).", "levels of the glass in the DFT code, once with HSE06 and twice with dielectric-dependent PBE0, 6 runs (102 atoms): 248 to 392 s each on 16 vCPUs (AMD EPYC).", "melt and quench of the insulator on the channel with PET-MAD, 10 runs (277 atoms): 1,302 to 1,869 s each on 16 vCPUs (AMD EPYC).", "r²SCAN relaxation of the stack in the DFT code, 10 runs (373 atoms): 352 to 1,340 s each on 16 vCPUs (AMD EPYC, Intel Xeon)."]}